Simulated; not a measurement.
{"material": "Ti(0001) on Nb₂C(0001) (anti-CdI₂ structure)", "family": "metal films on ceramics with which they would react", "design": {"metal": "Ti(0001)", "substrate": "Nb2C(0001)"}, "interface": "Ti(0001) on Nb₂C(0001) (anti-CdI₂ structure)", "metal_structure": "hcp", "model": "A clean film on a clean face, at 0 K. It is strained to a common cell with at least six of its atoms to a layer, and never to a smaller one or a multiple of that, even where the two lattices match, so it usually meets the face at many different sites. The work of adhesion is the work to part them, or twice the metal's surface energy if that is less. The contact angle follows from it by the Young–Dupré equation.", "method": "r²SCAN+rVV10 with PAW at 450 eV, in the DFT code. The learned potential PET-MAD searched for the face's reconstruction and the film's placing, and DFT relaxed the lowest that it found, with the ceramic's lower half held and the film's outer layers rigid. There is no dipole correction. The metal's surface energy is for the film's own strain, by r²SCAN+rVV10, with its own PAW datasets and a smooth cutoff centred on 360 eV. The crystal was strained in the plane as the film is, and its planes' spacing was relaxed. A slab of eight such planes, with one cell in the plane and so no room to reconstruct, was relaxed, and counted from that crystal. With no strain that method gives 2.40 J/m², against 2.40 at 450 eV in the DFT code. Each material's crystal, the ceramic's surface energy and an insulator's band edges were calculated once beforehand, and aren't among this design's timed runs. The crystals and edges are from the DFT code, and a surface energy whose method isn't given above is from the DFT code.", "check_against_measurements": {"summary": "This method failed its check. On 45 pairs that would react, changes in the work of adhesion were 1.3 J/m² from those of liquid drops, mostly read at second hand, where 0.45 was allowed and predicting none gives 0.94. Under half of the large changes had the right sign. The drops' works were divided by 0.78, for temperature. A real drop lies on the products of its reaction, while this film lies on the unreacted crystal. The angle was not scored, and the height and any barrier are unchecked.", "properties": {}}, "caution": "Some of these results are doubtful; see the notes after them.", "work_of_adhesion_J_per_m2": 4.63, "work_to_part_J_per_m2": 4.66, "work_to_part_before_sides_relax_J_per_m2": 4.85, "work_to_part_by_PET_MAD_J_per_m2": 4.54, "given_back_as_sides_relax_J_per_m2": {"film": 0.14, "ceramic": 0.06}, "contact_angle_degrees": 0, "metal_surface_energy_J_per_m2": 2.32, "ceramic_surface_energy_mean_of_both_faces_J_per_m2": 2.88, "first_layer_above_highest_ceramic_atom_angstrom": 2.44, "first_layer_to_nearest_ceramic_atom": {"Ti–Nb": {"least_angstrom": 2.66, "mean_angstrom": 2.79, "film_atoms": 13, "film_atoms_near_the_least": 13, "near_means_within_angstrom": 0.35}, "Ti–C": {"least_angstrom": 3.67, "mean_angstrom": 3.89, "film_atoms": 13, "film_atoms_near_the_least": 11, "near_means_within_angstrom": 0.35}}, "in_the_top_angstrom_of_a_cell_of_the_bare_face": "1 Nb", "area_angstrom2": 101.6, "film_principal_strains": [0.026, 0.026], "angle_as_laid_between_film_shortest_in_plane_bond_and_face_shortest_repeat_degrees": 16.1, "k_mesh": [3, 3, 1], "crystals": ["Nb₂C is indexed in P-3m1, with a = 3.127 Å, c = 4.972 Å, as DFT relaxed it. It started from the Materials Project's entry mp-2318, which PET-MAD relaxed first."], "structure_relaxed_by_PET_MAD": {"cell_angstrom": [[-9.381, -5.416, 0.0], [0.0, -10.832, 0.0], [0.0, 0.0, 27.844]], "elements": ["Nb", "Nb", "Nb", "Nb", "Nb", "Nb", "Nb", "Nb", "Nb", "Nb", "Nb", "Nb", "C", "C", "C", "C", "C", "C", "C", "C", "C", "C", "C", "C", "Nb", "Nb", "Nb", "Nb", "Nb", "Nb", "Nb", "Nb", "Nb", "Nb", "Nb", "Nb", "Nb", "Nb", "Nb", "Nb", "Nb", "Nb", "Nb", "Nb", "Nb", "Nb", "Nb", "Nb", "C", "C", "C", "C", "C", "C", "C", "C", "C", "C", "C", "C", "Nb", "Nb", "Nb", "Nb", "Nb", "Nb", "Nb", "Nb", "Nb", "Nb", "Nb", "Nb", "Ti", "Ti", "Ti", "Ti", "Ti", "Ti", "Ti", "Ti", "Ti", "Ti", "Ti", "Ti", "Ti", "Ti", "Ti", "Ti", "Ti", "Ti", "Ti", "Ti", "Ti", "Ti", "Ti", "Ti", "Ti", "Ti", "Ti", "Ti", "Ti", "Ti", "Ti", "Ti", "Ti", "Ti", "Ti", "Ti", "Ti", "Ti", "Ti", "Ti", "Ti", "Ti", "Ti", "Ti", "Ti", "Ti", "Ti", "Ti", "Ti", "Ti", "Ti", "Ti"], "positions_angstrom": [[-6.254, -12.637, 5.5], [-4.69, -9.929, 5.5], [-6.254, -7.221, 5.5], [-1.564, -9.929, 5.5], [-3.127, -7.221, 5.5], [-4.69, -4.513, 5.5], [-0.0, -7.221, 5.5], [-1.564, -4.513, 5.5], [-3.127, -12.637, 5.5], [-7.817, -9.929, 5.5], [-0.0, -1.805, 5.5], [-7.817, -15.345, 5.5], [-7.817, -13.54, 6.696], [-6.254, -10.832, 6.696], [-7.817, -8.124, 6.696], [-3.127, -10.832, 6.696], [-4.69, -8.124, 6.696], [-6.254, -5.416, 6.696], [-1.563, -8.124, 6.696], [-3.127, -5.416, 6.696], [-4.69, -13.54, 6.696], [-9.381, -10.832, 6.696], [-1.563, -2.708, 6.696], [-9.381, -16.248, 6.696], [-7.817, -11.735, 7.938], [-6.254, -9.027, 7.938], [-7.817, -6.319, 7.938], [-3.127, -9.027, 7.938], [-4.69, -6.319, 7.938], [-6.254, -3.611, 7.938], [-1.564, -6.319, 7.938], [-3.127, -3.611, 7.938], [-4.69, -11.735, 7.938], [0.0, -3.611, 7.938], [-1.564, -0.903, 7.938], [0.0, -9.027, 7.938], [-6.284, -12.621, 10.48], [-4.689, -9.923, 10.48], [-6.256, -7.191, 10.47], [-1.566, -9.928, 10.485], [-3.136, -7.212, 10.459], [-4.71, -4.489, 10.456], [-0.023, -7.202, 10.472], [-1.567, -4.49, 10.456], [-3.133, -1.796, 10.467], [-7.824, -9.894, 10.479], [0.005, -1.772, 10.482], [-7.845, -4.487, 10.484], [-7.865, -13.515, 11.735], [-6.266, -10.815, 11.73], [-7.804, -8.08, 11.731], [-3.12, -10.848, 11.731], [-4.7, -8.103, 11.706], [-6.256, -5.363, 11.703], [-1.605, -8.117, 11.707], [-3.14, -5.396, 11.66], [-4.697, -2.688, 11.7], [-9.397, -10.818, 11.704], [-1.551, -2.712, 11.698], [-9.385, -5.402, 11.76], [-7.853, -11.694, 12.966], [-6.24, -9.004, 12.964], [-7.76, -6.258, 12.953], [-3.174, -9.049, 12.953], [-4.682, -6.282, 12.932], [-6.277, -3.536, 12.951], [-1.607, -6.293, 12.934], [-3.135, -3.616, 12.929], [-4.703, -11.74, 12.961], [-9.345, -9.02, 12.949], [-1.556, -0.964, 12.954], [-9.462, -14.406, 12.953], [-6.617, -12.51, 15.356], [-8.697, -14.609, 15.522], [-8.514, -17.595, 15.494], [-7.641, -20.436, 15.362], [-11.186, -16.305, 15.495], [-10.592, -19.561, 15.422], [-9.568, -22.497, 15.411], [-13.274, -18.594, 15.404], [-12.553, -21.611, 15.376], [-11.76, -24.328, 15.428], [-15.33, -20.958, 15.434], [-14.846, -23.75, 15.405], [-14.044, -15.62, 15.351], [-7.967, -22.083, 17.685], [-10.149, -13.309, 17.685], [-9.456, -16.186, 17.711], [-8.766, -19.179, 17.69], [-12.388, -15.284, 17.688], [-11.582, -18.228, 17.675], [-10.896, -21.252, 17.674], [-14.459, -17.388, 17.687], [-13.721, -20.34, 17.672], [-13.117, -23.233, 17.67], [-7.195, -14.102, 17.689], [-6.631, -17.037, 17.672], [-15.28, -25.365, 17.693], [-6.802, -12.443, 20.03], [-8.967, -14.526, 20.03], [-8.246, -17.443, 20.03], [-7.524, -20.359, 20.03], [-11.132, -16.609, 20.03], [-10.41, -19.526, 20.03], [-9.689, -22.442, 20.03], [-13.297, -18.692, 20.03], [-12.575, -21.609, 20.03], [-11.854, -24.525, 20.03], [-15.462, -20.776, 20.03], [-14.74, -23.692, 20.03], [-14.018, -15.776, 20.03], [-8.005, -22.025, 22.344], [-10.17, -13.276, 22.344], [-9.448, -16.193, 22.344], [-8.727, -19.109, 22.344], [-12.335, -15.359, 22.344], [-11.613, -18.276, 22.344], [-10.892, -21.192, 22.344], [-14.5, -17.442, 22.344], [-13.778, -20.359, 22.344], [-13.056, -23.275, 22.344], [-7.284, -14.11, 22.344], [-6.562, -17.026, 22.344], [-15.221, -25.358, 22.344]]}, "structure_relaxed_by_DFT": {"cell_angstrom": [[-9.381, -5.416, 0.0], [0.0, -10.832, 0.0], [0.0, 0.0, 27.844]], "elements": ["Nb", "Nb", "Nb", "Nb", "Nb", "Nb", "Nb", "Nb", "Nb", "Nb", "Nb", "Nb", "C", "C", "C", "C", "C", "C", "C", "C", "C", "C", "C", "C", "Nb", "Nb", "Nb", "Nb", "Nb", "Nb", "Nb", "Nb", "Nb", "Nb", "Nb", "Nb", "Nb", "Nb", "Nb", "Nb", "Nb", "Nb", "Nb", "Nb", "Nb", "Nb", "Nb", "Nb", "C", "C", "C", "C", "C", "C", "C", "C", "C", "C", "C", "C", "Nb", "Nb", "Nb", "Nb", "Nb", "Nb", "Nb", "Nb", "Nb", "Nb", "Nb", "Nb", "Ti", "Ti", "Ti", "Ti", "Ti", "Ti", "Ti", "Ti", "Ti", "Ti", "Ti", "Ti", "Ti", "Ti", "Ti", "Ti", "Ti", "Ti", "Ti", "Ti", "Ti", "Ti", "Ti", "Ti", "Ti", "Ti", "Ti", "Ti", "Ti", "Ti", "Ti", "Ti", "Ti", "Ti", "Ti", "Ti", "Ti", "Ti", "Ti", "Ti", "Ti", "Ti", "Ti", "Ti", "Ti", "Ti", "Ti", "Ti", "Ti", "Ti", "Ti", "Ti"], "positions_angstrom": [[-6.254, -12.637, 5.5], [-4.69, -9.929, 5.5], [-6.254, -7.221, 5.5], [-1.564, -9.929, 5.5], [-3.127, -7.221, 5.5], [-4.69, -4.513, 5.5], [-0.0, -7.221, 5.5], [-1.564, -4.513, 5.5], [-3.127, -12.637, 5.5], [-7.817, -9.929, 5.5], [-0.0, -1.805, 5.5], [-7.817, -15.345, 5.5], [-7.817, -13.54, 6.696], [-6.254, -10.832, 6.696], [-7.817, -8.124, 6.696], [-3.127, -10.832, 6.696], [-4.69, -8.124, 6.696], [-6.254, -5.416, 6.696], [-1.563, -8.124, 6.696], [-3.127, -5.416, 6.696], [-4.69, -13.54, 6.696], [-9.381, -10.832, 6.696], [-1.563, -2.708, 6.696], [-9.381, -16.248, 6.696], [-7.817, -11.735, 7.938], [-6.254, -9.027, 7.938], [-7.817, -6.319, 7.938], [-3.127, -9.027, 7.938], [-4.69, -6.319, 7.938], [-6.254, -3.611, 7.938], [-1.564, -6.319, 7.938], [-3.127, -3.611, 7.938], [-4.69, -11.735, 7.938], [0.0, -3.611, 7.938], [-1.564, -0.903, 7.938], [0.0, -9.027, 7.938], [-6.272, -12.637, 10.451], [-4.686, -9.937, 10.45], [-6.252, -7.214, 10.452], [-1.56, -9.939, 10.468], [-3.124, -7.228, 10.437], [-4.703, -4.511, 10.438], [-0.01, -7.219, 10.455], [-1.562, -4.503, 10.437], [-3.13, -1.807, 10.449], [-7.817, -9.915, 10.449], [0.004, -1.791, 10.464], [-7.833, -4.51, 10.466], [-7.843, -13.527, 11.691], [-6.259, -10.829, 11.679], [-7.802, -8.112, 11.686], [-3.124, -10.852, 11.688], [-4.701, -8.118, 11.659], [-6.246, -5.382, 11.679], [-1.598, -8.128, 11.682], [-3.133, -5.412, 11.631], [-4.687, -2.698, 11.657], [-9.388, -10.838, 11.658], [-1.547, -2.727, 11.671], [-9.38, -5.417, 11.722], [-7.84, -11.706, 12.944], [-6.234, -9.024, 12.941], [-7.759, -6.293, 12.936], [-3.184, -9.056, 12.926], [-4.675, -6.31, 12.908], [-6.256, -3.542, 12.923], [-1.591, -6.302, 12.908], [-3.134, -3.623, 12.903], [-4.702, -11.748, 12.94], [-9.337, -9.052, 12.921], [-1.562, -0.967, 12.938], [-9.436, -14.416, 12.937], [-6.63, -12.509, 15.332], [-8.741, -14.581, 15.496], [-8.437, -17.585, 15.475], [-7.623, -20.439, 15.331], [-11.186, -16.373, 15.47], [-10.578, -19.507, 15.369], [-9.564, -22.483, 15.398], [-13.289, -18.619, 15.39], [-12.556, -21.619, 15.297], [-11.721, -24.364, 15.382], [-15.376, -20.973, 15.384], [-14.815, -23.762, 15.391], [-14.03, -15.646, 15.322], [-7.948, -22.074, 17.631], [-10.148, -13.293, 17.629], [-9.444, -16.196, 17.64], [-8.752, -19.186, 17.627], [-12.374, -15.29, 17.628], [-11.592, -18.25, 17.619], [-10.902, -21.212, 17.594], [-14.462, -17.391, 17.634], [-13.739, -20.376, 17.597], [-13.06, -23.249, 17.599], [-7.187, -14.105, 17.626], [-6.59, -17.041, 17.62], [-15.266, -25.378, 17.637], [-6.795, -12.445, 19.938], [-8.96, -14.528, 19.938], [-8.238, -17.444, 19.938], [-7.516, -20.361, 19.938], [-11.124, -16.611, 19.938], [-10.403, -19.527, 19.938], [-9.681, -22.444, 19.938], [-13.289, -18.694, 19.938], [-12.568, -21.61, 19.938], [-11.846, -24.527, 19.938], [-15.454, -20.777, 19.938], [-14.732, -23.694, 19.938], [-14.011, -15.778, 19.938], [-7.997, -22.027, 22.251], [-10.162, -13.278, 22.251], [-9.441, -16.194, 22.251], [-8.719, -19.111, 22.251], [-12.327, -15.361, 22.251], [-11.605, -18.277, 22.251], [-10.884, -21.194, 22.251], [-14.492, -17.444, 22.251], [-13.77, -20.36, 22.251], [-13.049, -23.277, 22.251], [-7.276, -14.111, 22.251], [-6.554, -17.028, 22.251], [-15.213, -25.36, 22.251]]}, "work_of_adhesion_is_capped": "The calculated work to part is larger than the metal's own work of cohesion, so the work of adhesion is the latter. The work to part is the interface's, and a margin of under about 0.1 J/m² doesn't settle which would break first.", "notes_on_the_results": {"warnings": ["To fit the cell, the film's area is enlarged by over 5%. The metal's surface energy is that strained film's. The comparison with measurements used unstrained ones, so it doesn't test this one.", "The work to part, the contact angle and any cap on the work of adhesion are the strained film's too. A thick film or a drop would shed the strain, and its values would need a less strained cell.", "By PET-MAD's energies of known phases, these two would react, by 0.10 eV an atom. This is their contact before any new phase has grown."]}, "run_times": ["search of a film's placings with PET-MAD (124 atoms): 78 s on 16 vCPUs (AMD EPYC).", "r²SCAN+rVV10 relaxation of a slab, 5 runs (52 to 124 atoms): 89 to 1,077 s each on 16 vCPUs (AMD EPYC, Intel Xeon).", "r²SCAN+rVV10 relaxation of a metal's crystal and slab, 2 runs (8 atoms): 24 to 40 s each on 16 vCPUs (Intel Xeon)."]}